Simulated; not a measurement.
{"formula": "C4H12AgCsN2O8S4", "space_group": "C2/c", "property": "refractive index and optical absorption", "method": {"name": "r²SCAN+rVV10 by independent particles, moved to HSE06's gap, without excitons, local fields, phonons or spin–orbit coupling", "program": "dft", "known_error": "In our tests on 54 crystals with direct gaps over 1.2 eV, it missed the refractive index measured below the gap by 3% on average, while Abbe numbers were about a quarter too high, and absorption near the edge was often only half the measured."}, "notes": ["Local fields would lower the index and the absorption most for light polarised perpendicular to its layers. In our tests on four layered semiconductors, that index less the one within the layers was 0.2 to 0.6 too high, so a large birefringence may be half the real one, and a small one many times too small or of the wrong sign.", "The remaining notes are on the crystal's structure and ground state.", "r²SCAN+rVV10 puts Cu's and Ag's filled d levels too high, so such a compound's gap is typically 0.6 to 1.1 eV too narrow, and can close."], "caution": "Some of these results are doubtful; see the notes after them.", "values": {"refractive_index_at_long_wavelengths": 1.65, "electronic_permittivity": 2.71, "refractive_index_at_589_nm": 1.66, "refractive_index_at_589_nm_by_polarisation": {"along b": 1.65, "at 53° from a": 1.66, "at 25° from c": 1.68}, "birefringence_at_long_wavelengths": 0.027, "birefringence_at_589_nm": 0.029, "abbe_number": 60, "onset_of_direct_absorption_at_1_per_μm_eV": 6.47, "onset_above_band_gap_eV": 0.55, "onset_of_direct_absorption_at_10_per_μm_eV": 7.1, "direct_absorption_at_589_nm_per_μm": 0, "efficiency_of_an_ideal_solar_cell_0.5_μm_thick_by_direct_absorption_percent": 0.0}, "structure": {"cell": {"a": 19.081, "b": 5.397, "c": 16.144, "beta": 117.83}, "sites": [["Cs", "4e", 0, 0.1505, 0.25], ["Ag", "4a", 0, 0, 0], ["C", "8f", 0.1647, 0.42, 1.0009], ["C", "8f", 0.1783, 0.2385, 0.7579], ["O", "8f", 0.0284, 0.3428, 0.6669], ["O", "8f", 0.1229, 0.3454, 0.1679], ["O", "8f", 0.1284, 0.121, 0.4506], ["O", "8f", 0.2363, 0.206, 0.6097], ["N", "8f", 0.0908, 0.2671, 0.5671], ["H", "8f", 0.1066, 0.3673, 0.9454], ["H", "8f", 0.1646, 0.0412, 0.7515], ["H", "8f", 0.182, 0.2992, 0.0612], ["H", "8f", 0.1802, 0.3173, 0.821], ["H", "8f", 0.2092, 0.4213, 0.9765], ["H", "8f", 0.2342, 0.2705, 0.7569], ["S", "8f", 0.1015, 0.3947, 0.6628], ["S", "8f", 0.1597, 0.2735, 0.5342]], "relaxed_in": "r²SCAN+rVV10", "starting_structure": "a measured one from the Crystallography Open Database"}, "ground_state": {"method": "r²SCAN+rVV10", "program": "dft", "energy_above_hull_meV_per_atom": 248, "magnetic_order": "none"}, "notes_on_the_results": {"notes": ["Every transition is moved up by 1.21 eV, which makes the least direct gap 6.00 eV, as in HSE06. The band gap in HSE06 is 5.92 eV, and without phonons nothing is absorbed between the two.", "The transition across r²SCAN+rVV10's least direct gap, at Γ, is forbidden or nearly so: its Kane energy 2|p|²/m is under 0.01 eV. The first transition at that point whose mean Kane energy is 1 eV or more lies 1.43 eV higher.", "Direct absorption that is under 1 per μm, but can still matter in a thick piece, begins at the least direct gap of 6.00 eV.", "Some polarisation reaches 1 per μm at 6.33 eV, but from 6.67 to 7.02 eV none does, and only at 7.19 eV do they all. The first polarisation lies at 13° from c and the last along b, 90° apart. In between, the strongest absorption falls back to 0.22 per μm, at 6.70 eV.", "Up to 13 eV, the mean ε₂, smoothed by 0.1 eV, has peaks of 0.92 at 7.2 eV, 1.2 at 8.1 eV and 3.0 at 10.1 eV.", "A weaker band lies below the main absorption, and the onset at 1 per μm may be either's.", "The onsets share the error of HSE06's gap. In our tests on crystals other than halides to which it gave 4 to 6 eV, HSE06 missed 14 measured band gaps by 0.4 eV on average, nearly always too narrow, and 28 edges of absorption by as much, either way."]}, "run_times": {"this_property": ["HSE06 single point with band energies (64 atoms, 12 k-points, bands at 3 k-points): 37 s on 32 vCPUs (AMD EPYC).", "r²SCAN+rVV10 single point with independent-particle optics (64 atoms, 36 k-points, 306 bands, k·p interpolation between the k-points): 58 s on 16 vCPUs (AMD EPYC).", "r²SCAN+rVV10 single point with independent-particle optics (64 atoms, 36 k-points, 1 k-point for the optics, 110 empty bands): 42 s on 16 vCPUs (AMD EPYC).", "Together these used 46 vCPU-minutes."]}}